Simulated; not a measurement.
{"formula": "ScPdGa", "space_group": "Pnma", "property": "optical response and colour of a metal", "method": {"name": "r²SCAN", "program": "dft", "known_error": "In our tests on 21 metals, its reflectance near 633 nm missed the measured one by 4 percentage points in the median, but by 19 to 28 in copper, TiN and AuAl₂, and in an earlier test by 38 in VN."}, "notes": ["The spectrum is that of independent particles, without local fields or spin–orbit coupling. The free electrons' damping isn't calculated, but taken as 0.1 eV. The transitions between bands are smeared by 0.1 eV, and their lifetimes, which would smooth peaks and dips, are left out.", "A reflectance is a flat surface's at normal incidence, and the colour is that of its mirror reflection in daylight. They and ε are means over polarisations. The film is free-standing and has that mean ε, and the sunlight is AM1.5G. The sphere is far smaller than the wavelength, and a value for a range is a mean over photon energy.", "The lowest plasmon is taken as the first energy at which ε₁ rises through zero with an ε₂ under 2, or under 5 if that zero is sharp. The strongest peak of energy loss can lie far higher. Over 8 eV ε₁ often grazes zero, so the plasmon can be many eV wide, and another zero could have counted. Its energy hasn't been tested against measurement."], "caution": "The crystal's structure or ground state is in some doubt; see the notes after the results.", "structure": {"cell": {"a": 6.281, "b": 4.373, "c": 7.534}, "sites": [["Sc", "4c", -0.0087, 0.25, 0.2171], ["Pd", "4c", 0.2299, 0.25, 0.5877], ["Ga", "4c", 0.299, 0.25, 0.9189]], "relaxed_in": "r²SCAN", "starting_structure": "a calculated one from the Materials Project"}, "values": {"unscreened_plasma_energy_of_free_electrons_eV": 4.65, "least_unscreened_plasma_energy_over_polarisations_eV": 3.73, "polarisation_of_plasmon_and_onset": "along a", "lowest_plasmon_eV": 13.26, "interband_onset_eV": null, "reflectance_percent": {"450 nm": 44, "550 nm": 47, "633 nm": 52, "650 nm": 54}, "permittivity_at_633_nm": {"ε1": -3.1, "ε2": 14}, "interband_ε2": {"0.5 eV": 75, "0.75 eV": 36, "1 eV": 18, "1.25 eV": 17, "1.5 eV": 16, "2 eV": 13, "3 eV": 10, "5 eV": 8.9}, "plasmonic_quality_−ε1/ε2_at_633_nm": 0.22, "colour_CIELAB": {"L*": 75, "a*": 2, "b*": 4, "C*": 4}, "sunlight_absorbed_by_an_opaque_piece_percent": 42, "daylight_through_a_10_nm_film_percent": 34, "width_of_hyperbolic_range_eV": 0.0, "absorption_of_a_small_sphere_in_water_um2_per_um3": {"400 to 700 nm": 20, "700 to 1350 nm": 7.2}, "mean_interband_ε2_from_800_to_2500_nm": 28}, "ground_state": {"method": "r²SCAN", "program": "dft", "energy_above_hull_meV_per_atom": 0, "magnetic_order": "none"}, "notes_on_the_results": {"notes": ["The free electrons' plasma energy is 4.65 eV (5.6 along a, 4.4 along b and 3.7 along c). The plasmon is given for light polarised along a, where the crystal conducts best. That polarisation's ε₁ first rises through zero at 7.02 eV, but with an ε₂ of 3.0 that is too damped to count as a plasmon. With such a loss a zero counts only if its width is under a fifth of its energy, and this one's is 1.50 eV. The lowest zero that is sharp, or has little loss, is the plasmon at 13.26 eV.", "For light polarised along a, the ε₂ of the transitions between bands is already over 1 at 0.3 eV, the lowest energy that is looked at, so no onset is given. A clear window, in which it stays under 1 just above the plasmon, is looked for only where the plasmon lies under 5 eV.", "At 633 nm, by axis, ε is −5.6 + 16i along a, −1.8 + 9.7i along b and −1.9 + 17i along c. Depending on the polarisation, it reflects 58% along a, 46% along b and 53% along c, a contrast of 12 points.", "The absorption of a small sphere of it in water has no strong, clear peak between 0.5 and 5 eV, but rises to 62 μm² per μm³ by 5 eV. The sphere's plasmon needs ε₁ near −3.5 and a small ε₂.", "From 2.06 eV to 4.39 eV, ε₁ is negative for one polarisation and positive for another, and that is the widest of several such stretches. But to count as hyperbolic it has to be larger in size than ε₂ in both, and no such range is 0.05 eV wide. Within that stretch it comes nearest at 3.57 eV, where ε is −2.4 + 8.5i along a, 3.1 + 11i along b and 0.35 + 11i along c.", "The remaining notes are on the crystal's structure and ground state.", "Learned potentials relaxed some other structures of this formula and put them higher, and DFT didn't calculate them, so one may still be lower."]}, "run_times": {"this_property": ["r²SCAN single point with independent-particle optics (12 atoms, 280 k-points, 102 empty bands): 61 min on 4 vCPUs (AMD EPYC)."]}}